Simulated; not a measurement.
{"property": "capture of carriers at a defect's level", "host": "SiGe, ordered as zinc blende (the real alloy is random)", "formula": "SiGe", "space_group": "F-43m", "defect": "Rh on a site of Si", "symbol": "Rh_Si", "level": "(+1/0)", "series": ["Capture at the levels of Rh_Si in SiGe, ordered as zinc blende (the real alloy is random)", "Capture at the (+1/0) level of Rh_Si in SiGe, ordered as zinc blende (the real alloy is random), alone and with a neighbouring defect", "Capture at the (+1/0) level of defects on a site of Si in SiGe, ordered as zinc blende (the real alloy is random)", "Capture at the (+1/0) level of Rh on a group-IV site, in several hosts"], "method": "Every value is calculated by DFT, and not measured, in our plane-wave PAW DFT code. Each is under its method's name: the screened hybrid HSE06; DD-r²SCAN, which is r²SCAN with a share of 1/ε∞ = 0.081 of unscreened exact exchange; the middle-range hybrid HISS; or plain r²SCAN, whose gap is too narrow. The cell has 216 sites, on r²SCAN's lattice, with a shifted 2×2×2 k-mesh and smooth cutoffs centred on 360 eV (HSE06 and HISS) and 450 eV (DD-r²SCAN and r²SCAN). The defect's runs and the band edges take large frozen cores for Ge. Each charge's start came from a search of many sites, shapes and spins in r²SCAN and HSE06. HSE06 relaxed those starts. To find two states that a downhill path joins, one charge's structure is then given the other charge and relaxed. Each method relaxed both states at those spins, and followed each along the line through the minima, with closed shells kept unpolarised. Lower electronic states were searched for at both minima's structures, and not at the other points. The points take a looser SCF tolerance than the default, which moved a test's energy by under 0.2 meV. Where the carrier leaves its orbital on the defect, the difference of the two curves is extended as a straight line. Levels have Kumagai and Oba's correction (Phys. Rev. B 89, 195205), and count from that method's own band edges. Cross-sections follow Alkauskas, Yan and Van de Walle (Phys. Rev. B 90, 075202), on each method's anharmonic curves. All take HSE06's electron–phonon coupling with the bands within 26 meV of the edge, uncorrected for the cell's charge, and a point charge's Sommerfeld factor at HSE06's harmonic mean mass. That analysis is by our own code. There is no spin–orbit coupling, dispersion term, vibrational entropy or narrowing of the gap by vibrations.", "lab_check": {"result": "This kind missed most of the marks that were set before it was compared with measurements. Only its levels passed. The figures are HSE06's, mostly for Si, Ge and GaN, and no gate oxide or silicon nitride was checked.", "levels": "Passed in HSE06 and DD-r²SCAN, and missed in the other two. 55 of 57 were found, and missed by 0.13 eV on average (10% of the gap), and by up to 0.67. DD-r²SCAN's missed by 0.13, HISS's by 0.18 and r²SCAN's by 0.28. Differences within a host missed by 0.14 eV, which is 90% of their mean size, though those over 0.2 eV had the right sign in 93% of pairs. The only three in oxides (Ga₂O₃ and ZnO) were all about 0.4 eV too shallow (34 to 71% of their depth). HSE06's gaps of GaN and AlN are 8% too narrow, and the other hybrids' 5 to 16% too wide. Oxides' gaps may be further off.", "relaxation_energies": "Missed. 20 were too large by 0.17 eV on average (53% of the measured mean), as an offset and not a factor, and the other hybrids' were larger still. In GaN about 0.07 eV of that comes from how the measured ones are defined. Changes within a host were good to 28%, and those over 0.1 eV had the right sign in 96% of pairs. Ten phonon energies were 37% too low, largely as they leave out the ions beyond the cell.", "light": "Missed. All 16 energies were too low, by 0.45 eV on average (17%; DD-r²SCAN's missed by 12% and HISS's by 11%) and by up to 1.3 in ZnO, though changes over 0.2 eV within a host all had the right sign. Ten widths in GaN were within 11% on average, but their order was unreliable.", "cross_sections": "Missed badly. 30 of 44 got a value. The 16 that release under three times their relaxation energy were off by a median factor of 10, and by up to 10⁵. The other 14 were off by a median factor of about 6,000, and by up to 10¹⁰ or more, nearly all too low, as were all 7 at attractive centres.", "barriers": "Missed. The cross-sections' own had a value for only 11, which missed by 0.02 eV on average, or as much as their size. Of the 16 classical barriers on the curves, 8 were under 0.1 eV, and the rest were 0.12 to 2.3 eV. So a high barrier or a small cross-section here doesn't show that the real capture is slow."}, "known_error": "A random sample, of 69 levels of 25 defects, was repeated in HSE06 in a cell about twice as large, at one k-point. In gaps over 2 eV the levels moved by 0.3% of the gap on average, the relaxation energies by 1.5% of their mean and the barriers by 5% of theirs. In narrower gaps those were 1.3%, 7% and 27%, the last mostly in a few cases. Cross-sections typically moved under twofold, but at worst by over 10⁵ (in Ge). By the later, fuller set of those repeats, about one in nine distances between the minima, and one in seven Huang–Rhys factors, moved by 10% or more. Searching 26 crossings in all coordinates changed their barriers by about 20% of their mean, and lowered 5 by over 0.1 eV. In a small cell, VASP's HSE06 repeated 172 sums of the two relaxation energies to 0.3% of their mean in the wider gaps, and to 0.5% in the narrower. In one more it ended in another electronic state, and was 55% higher. A barrier that rests on an extended curve is rough. Searching 47 defects again, with three times the random moves, found a state that was over 0.1 eV lower at 5 of their 154 stable charges (3%), all in oxides.", "definitions": "Q is the mass-weighted distance along the straight line from the higher charge's minimum (x = 0) to the lower's (x = 1). A charge's relaxation energy is its energy at the other's structure above its own minimum. Its phonon energy is from the cell's curvature along Q about that minimum, and its Huang–Rhys factor counts the phonons in its relaxation. A barrier on the curves is the least classical energy at which the two states meet, with the carrier at its band's edge. Tunnelling or a crossing off the line can make a real activation energy far lower, and a repulsive centre's field adds to it. Marcus's is (released − λ)²/4λ, for the mean relaxation energy λ, where the two are within twofold. A capture is inverted if it releases more than the final charge's relaxation energy. Light's energies are vertical ones, between the level and that band's edge. They're given where they lie in the gap and both charges keep the carrier on the defect, and don't show that it glows. A width is at half height, for a Gaussian. It takes one vibration along the line for all those in the cell, and so is narrower than they would give wherever soft and stiff ones both take part. A cross-section is for direct capture by many phonons alone, into one final structure, and is the coefficient over √(3kT/m), with the density-of-states mass. It leaves out capture through excited or hydrogen-like states, other vibrations, Auger capture and light, so a real one can be far larger. The carrier is taken to be in its band, though many oxides trap holes by themselves. A host's atom between the sites, with an empty site beside it, has sometimes just swung aside by about 1 Å, with its bonds whole. A small v is a vacancy.", "notes_with_values_in_HSE06_unless_they_name_another_method": ["Some of these results are doubtful; see the notes after them."], "band_gap_eV": {"HSE06": 1.09, "DD-r²SCAN": 1.1, "HISS": 1.35, "r²SCAN": 0.77}, "level_above_valence_band_eV": {"HSE06": 0.48, "DD-r²SCAN": 0.48, "HISS": 0.58, "r²SCAN": 0.36}, "distance_between_the_minima_u½Å": {"HSE06": 2.87, "DD-r²SCAN": 2.58, "HISS": 2.76, "r²SCAN": 2.43}, "longest_move_of_an_atom_Å": {"HSE06": 0.14, "DD-r²SCAN": 0.12, "HISS": 0.13, "r²SCAN": 0.11}, "states": [{"charge": 1, "net_spin_μB": 0, "structure_in_HSE06": "One Rh lies on a 4-fold site of Si, with 4 Ge at 2.39 Å.", "relaxation_energy_eV": {"HSE06": 0.15, "DD-r²SCAN": 0.14, "HISS": 0.17, "r²SCAN": 0.12}, "phonon_energy_meV": {"HSE06": 13, "DD-r²SCAN": 13, "HISS": 14, "r²SCAN": 13}, "Huang_Rhys_factor": {"HSE06": 12.0, "DD-r²SCAN": 10.0, "HISS": 12.0, "r²SCAN": 8.9}}, {"charge": 0, "net_spin_μB": 1, "structure_in_HSE06": "One Rh lies on a 4-fold site of Si, with 4 Ge at 2.38 Å.", "relaxation_energy_eV": {"HSE06": 0.14, "DD-r²SCAN": 0.13, "HISS": 0.16, "r²SCAN": 0.03}, "phonon_energy_meV": {"HSE06": 12, "DD-r²SCAN": 13, "HISS": 13, "r²SCAN": 13}, "Huang_Rhys_factor": {"HSE06": 12.0, "DD-r²SCAN": 9.9, "HISS": 12.0, "r²SCAN": 2.4}}], "electron_capture": {"reaction": "Rh_Si(+1) + e⁻ → Rh_Si(0)", "centre": "attractive", "energy_released_eV": {"HSE06": 0.61, "DD-r²SCAN": 0.62, "HISS": 0.77, "r²SCAN": 0.41}, "barrier_rests_on_an_extended_curve_in": "HSE06, DD-r²SCAN, HISS and r²SCAN", "barrier_on_the_curves_eV": {"HSE06": 0.46, "DD-r²SCAN": 0.55, "HISS": 0.69, "r²SCAN": 0.23}, "Marcus's_barrier_eV": {"HSE06": 0.36, "DD-r²SCAN": 0.45, "HISS": 0.57}, "emitted_light_eV": {"HSE06": 0.47, "DD-r²SCAN": 0.49, "HISS": 0.61, "r²SCAN": 0.38}, "its_width_at_0_K_eV": {"HSE06": 0.09, "DD-r²SCAN": 0.09, "HISS": 0.1}, "absorbed_light_that_frees_the_carrier_eV": {"HSE06": 0.76, "DD-r²SCAN": 0.75, "HISS": 0.94, "r²SCAN": 0.53}, "doubts_on_the_cross_section": "In HSE06 the capture releases over three times its relaxation energy, where one vibration gives far too little, and other routes usually take over. An attractive centre often captures much faster through its hydrogen-like states.", "direct_multiphonon_cross_section_at_300_K_cm²": {"HSE06": 4.2e-21, "DD-r²SCAN": 2.9e-22, "HISS": 3.9e-24, "r²SCAN": 4.4e-18}, "its_range_among_the_hybrids_in_decades": 3.0, "in_HSE06": {"coupling_eV_per_u½Å": 0.0023, "coupling_taken_at": "Rh_Si(0)", "Sommerfeld_factor_at_300_K": 6.7, "coefficient_at_300_K_cm³_per_s": 8.5e-14, "cross_section_cm²": {"150 K": 1.5e-24, "450 K": 1.9e-19}, "its_activation_energy_near_300_K_eV": 0.27}}, "hole_capture": {"reaction": "Rh_Si(0) + h⁺ → Rh_Si(+1)", "centre": "neutral", "energy_released_eV": {"HSE06": 0.48, "DD-r²SCAN": 0.48, "HISS": 0.58, "r²SCAN": 0.36}, "barrier_rests_on_an_extended_curve_in": "HSE06, DD-r²SCAN, HISS and r²SCAN", "barrier_on_the_curves_eV": {"HSE06": 0.24, "DD-r²SCAN": 0.29, "HISS": 0.33, "r²SCAN": 0.13}, "Marcus's_barrier_eV": {"HSE06": 0.19, "DD-r²SCAN": 0.23, "HISS": 0.27}, "emitted_light_eV": {"HSE06": 0.33, "DD-r²SCAN": 0.34, "HISS": 0.42, "r²SCAN": 0.24}, "its_width_at_0_K_eV": {"HSE06": 0.1, "DD-r²SCAN": 0.1, "HISS": 0.11, "r²SCAN": 0.09}, "absorbed_light_that_frees_the_carrier_eV": {"HSE06": 0.62, "DD-r²SCAN": 0.61, "HISS": 0.74, "r²SCAN": 0.39}, "doubts_on_the_cross_section": "In HSE06 the capture releases over three times its relaxation energy, where one vibration gives far too little, and other routes usually take over. The coupling is that of one of several orbitals of nearly the same energy, so the carrier's own may differ.", "direct_multiphonon_cross_section_at_300_K_cm²": {"HSE06": 1.9e-17, "DD-r²SCAN": 5e-18, "HISS": 1e-18, "r²SCAN": 3.6e-16}, "its_range_among_the_hybrids_in_decades": 1.3, "in_HSE06": {"coupling_eV_per_u½Å": 0.012, "coupling_taken_at": "Rh_Si(+1)", "Sommerfeld_factor_at_300_K": 1.0, "coefficient_at_300_K_cm³_per_s": 3.3e-10, "cross_section_cm²": {"150 K": 1.9e-19, "450 K": 1.5e-16}, "its_activation_energy_near_300_K_eV": 0.15}}, "agreement_between_methods": {"the_level_lies": {"in the gap's lower half": "HSE06, DD-r²SCAN, HISS and r²SCAN"}, "the_lower_barrier_on_the_curves_is": {"the hole's": "HSE06, DD-r²SCAN, HISS and r²SCAN"}, "the_electron's_capture_is": {"inverted": "HSE06, DD-r²SCAN, HISS and r²SCAN"}, "the_hole's_capture_is": {"inverted": "HSE06, DD-r²SCAN, HISS and r²SCAN"}, "range_of_λ_among_the_hybrids_as_percent_of_its_mean": 20}, "atoms_in_HSE06": {"orbital_that_takes_the_carrier": "By Löwdin's projections at x = 0.5 and one k-point, which can make like atoms differ, it has 19% on Ge4 (mostly p), 18% on Ge3 (mostly p) and 18% on Rh1 (mostly d), and 9% on the half of the atoms that is furthest from the defect.", "bonds_and_near_distances_that_change_most_Å_from_+1_to_0": ["Ge4–Si1 2.415 → 2.366", "Si2–Ge3 2.415 → 2.367", "Si1–Ge5 2.416 → 2.386", "Si2–Ge6 2.416 → 2.387", "Si3–Ge5 2.408 → 2.389", "Ge6–Si4 2.408 → 2.389"], "columns": "atom | place at x = 0, in Å from the defect's middle | move to x = 1, in Å | moments at x = 0 and 1, in μB", "nearest_atoms": ["Rh1 | 0.00 0.00 0.00 | 0.00 -0.14 0.00 | 0.00 0.28", "Ge1 | 1.38 1.38 -1.38 | -0.06 -0.05 0.06 | 0.00 0.02", "Ge2 | -1.38 1.38 1.38 | 0.06 -0.05 -0.06 | 0.00 0.02", "Ge3 | -1.38 -1.38 -1.38 | -0.08 0.06 -0.08 | 0.00 0.12", "Ge4 | 1.38 -1.38 1.38 | 0.08 0.06 0.08 | 0.00 0.12", "Si1 | 2.77 0.02 2.77 | 0.07 -0.01 0.07 | 0.00 0.04", "Si2 | -2.77 0.02 -2.77 | -0.07 -0.01 -0.07 | 0.00 0.04", "Ge5 | 4.16 -1.39 4.16 | 0.05 0.00 0.05 | 0.00 0.03", "Ge6 | -4.16 -1.39 -4.16 | -0.04 0.00 -0.04 | 0.00 0.03", "Si3 | 5.54 0.01 5.54 | 0.03 0.00 0.03 | 0.00 0.01", "Si4 | -5.54 0.01 -5.54 | -0.03 0.00 -0.03 | 0.00 0.01"]}, "curves_in_HSE06": {"columns": "x | Q in u½Å | the cell's energy in eV above its own minimum, of Rh_Si(+1) | of Rh_Si(0). Brackets mark a point that the curve leaves out, as one charge's electrons are changing their state there or before it, and a dash one that wasn't obtained.", "points": ["-3.97 | -11.40 | 2.571 | –", "-2.90 | -8.32 | 1.393 | –", "-1.91 | -5.50 | 0.606 | –", "-0.95 | -2.72 | 0.146 | (0.260)", "0.00 | 0.00 | 0.000 | 0.143", "0.25 | 0.72 | 0.010 | 0.081", "0.50 | 1.44 | 0.039 | 0.036", "0.75 | 2.16 | 0.087 | 0.009", "1.00 | 2.87 | 0.153 | 0.000", "1.97 | 5.66 | 0.568 | 0.149", "2.93 | 8.43 | (1.206) | 0.612", "3.90 | 11.20 | (2.059) | 1.404", "4.91 | 14.12 | (3.288) | 2.616"]}, "host_crystal": {"primitive_cell_Å": ["2.7734 -2.7734 0.0000", "-2.7734 0.0000 -2.7734", "2.7734 2.7734 0.0000"], "supercell_matrix": [[3, 6, 3], [3, 0, 3], [3, 0, -3]], "nearest_image_Å": 16.6, "means_over_directions_in_HSE06": {"optical_permittivity": 12.37, "static_permittivity": 12.4}, "masses_of_one_band_and_valley_in_HSE06": {"electron": {"density_of_states": 0.33, "harmonic_mean": 0.26}, "hole": {"density_of_states": 0.46, "harmonic_mean": 0.16}}}, "notes_on_the_results": {"notes_with_values_in_HSE06_unless_they_name_another_method": ["The search for starts, in HSE06 or r²SCAN, met a state well under its own lowest Rh_Si(0), at this charge or another, in which the host had rearranged further or another defect had formed. That state wasn't taken as a start.", "In r²SCAN the carrier changes its orbital on the defect between the minima. The curves keep to one orbital, so barriers beyond that change are less sure."]}, "run_times": ["HSE06 relaxation and search for lower electronic states in our DFT code, 3 runs (216 atoms): 33 to 67 s each on one H200.", "HSE06 in our DFT code: both charges' relaxations, the points of both curves, and the searches for lower electronic states (216 atoms): 383 s on one H200.", "HSE06 relaxation of the perfect supercell, and band edges in the primitive cell, in our DFT code (216 atoms): 20 s on one H200.", "HSE06 electron–phonon couplings with the band edges in our DFT code (216 atoms): 297 s on one H200.", "DD-r²SCAN in our DFT code: both charges' relaxations, the points of both curves, and the searches for lower electronic states (216 atoms): 652 s on one H200.", "DD-r²SCAN relaxation of the perfect supercell, and band edges in the primitive cell, in our DFT code (216 atoms): 24 s on one H200.", "HISS in our DFT code: both charges' relaxations, the points of both curves, and the searches for lower electronic states (216 atoms): 464 s on one H200.", "HISS relaxation of the perfect supercell, and band edges in the primitive cell, in our DFT code (216 atoms): 24 s on one H200.", "r²SCAN in our DFT code: both charges' relaxations, the points of both curves, and the searches for lower electronic states (216 atoms): 5,538 s on 32 vCPUs (Intel Xeon).", "r²SCAN relaxation of the perfect supercell, and band edges in the primitive cell, in our DFT code (216 atoms): 116 s on 32 vCPUs (Intel Xeon)."]}